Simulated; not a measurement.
{"formula": "Sc2Sb", "space_group": "P4/nmm", "property": "plasma frequency and Fermi velocity", "method": {"name": "r²SCAN", "program": "The DFT code and BoltzTraP2 26.3.1", "known_error": "In our tests on 28 metals, its plasma frequencies missed the measured ones by 13% in the median and were mostly too high, most of all in the magnets Fe and FeSn, at 1.7 and 2.6 times the measured."}, "notes": ["BoltzTraP2 interpolated the bands from 147 irreducible k-points. The sums over the Fermi surface are at 300 K, without spin–orbit coupling. The plasma frequency is Drude's, unscreened. All electrons are taken to have one mean free path λ, which isn't calculated. Correlations that make electrons heavier are left out.", "These are the figures of the magnetic order that is given, and can change much with that order.", "The remaining notes are on the crystal's structure and ground state.", "r²SCAN can give a metal moments that are too large, or that the real one lacks, and can choose the wrong order."], "caution": "The crystal's structure or ground state is in some doubt; see the notes after the results.", "structure": {"origin_choice": 2, "cell": {"a": 4.219, "c": 7.834}, "sites": [["Sc", "2a", 0.75, 0.25, 0], ["Sc", "2c", 0.25, 0.25, 0.3447], ["Sb", "2c", 0.25, 0.25, 0.72]], "relaxed_in": "r²SCAN", "starting_structure": "a measured one from the Crystallography Open Database"}, "values": {"plasma_frequency_eV": 2.95, "rms_fermi_velocity_1e5_m_per_s": 3.57, "resistivity_times_mean_free_path_1e-16_ohm_m2": 20.7, "lowest_plasma_frequency_eV": 1.74, "highest_plasma_frequency_eV": 3.4, "resistivity_times_mean_free_path_along_best_axis_1e-16_ohm_m2": 15.7, "resistivity_times_mean_free_path_along_worst_axis_1e-16_ohm_m2": 56.9, "spin_polarisation_of_current_percent": 7}, "ground_state": {"method": "r²SCAN", "program": "dft", "energy_above_hull_meV_per_atom": 0, "magnetic_order": "ferromagnetic", "kind_of_order_is_decided_in_this_method": false}, "notes_on_the_results": {"notes": ["The plasma frequency is 3.40 eV in the ab plane and 1.74 along c, with a root mean square of 2.95.", "The resistivity times λ is 15.7 × 10⁻¹⁶ Ω m² in the ab plane and 56.9 along c, with a harmonic mean of 20.7.", "The mean plasma frequency is 2.16 eV for the majority spin and 2.01 eV for the minority spin, which add in squares. In these sums the two spins have 0.34 and 0.27 states per eV and atom, with root-mean-square velocities of 3.51 and 3.65 × 10⁵ m/s. With one relaxation time, the current's spin polarisation is 7%, in favour of the majority spin.", "The remaining notes are on the crystal's structure and ground state.", "The magnetic order is undecided, since the lowest states are too close to rank with confidence."]}, "run_times": {"this_property": ["r²SCAN single point with band energies, 3 runs (6 atoms, 648 k-points, spin-polarised): from 13 s (bands at 65 k-points) to 32 s (bands at 147 k-points) on 16 vCPUs (AMD EPYC), summing to 60 s.", "BoltzTraP2, band interpolation and Boltzmann transport, 2 runs (6 atoms): 4 s (9 bands, 65 irreducible k-points) and 4 s (8 bands, 147 irreducible k-points) on 4 vCPUs (AMD EPYC).", "Together these used 17 vCPU-minutes."]}}